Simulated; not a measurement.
{"formula": "Ti2FePd9", "space_group": "P4/mmm", "property": "relaxed structure and formation energy", "method": {"name": "r²SCAN", "program": "dft", "known_error": "On magnetic metals in our tests, it missed measured formation enthalpies by 0.08 eV per atom and volumes by 2% on average. Its competing phases and elements may have used any of our builds. Put on one zero, their energies agreed within 0.13 meV per atom in nine of ten, but about one magnetic run in fifty ended in another state."}, "notes": ["A learned potential took the relaxation's first steps, and DFT finished it. No distortion of lower symmetry was looked for, except any that an order of spins or orbitals brings, so the crystal may be unstable against one.", "The hull is built from a list of measured and predicted phases of these elements, in the same method. Most of those were relaxed by a learned potential and then loosely by DFT, which in a few left the potential's cell as it was.", "In our tests the cohesive energies of 22 transition metals missed by 0.4 eV per atom on average, and a compound carries its elements' errors in proportion.", "The states at the Fermi level are averaged over about 0.1 eV.", "A label such as Pd1 counts that element's sites, in the structure's order.", "The formation energy is relative to ω-Ti (lower in r²SCAN than its usual form), ferromagnetic bcc Fe and fcc Pd (ferromagnetic in r²SCAN, unlike the real metal; the moments lower that metal by about 10 meV per Pd atom).", "Our list of phases has no other structure of this formula, so none was compared.", "r²SCAN puts the magnetic metals Cr, Fe and Co too low in energy beside many of their compounds, so one that has been made can seem unstable, most of all where that element is among its competing phases. In our tests, the formation energies of CoSb, Co₂P, Zr₂Co, HfCo₂, FeGe, FeSi and Cr₃Si lay about 0.1 to 0.2 eV per atom above measured ones, but those of Pt's alloys with Cr or Fe (CrPt₃, FePt, FePt₃ and Fe₃Pt) lay about as far below.", "r²SCAN can give a metal moments that are too large, or that the real one lacks, and can choose the wrong order."], "structure": {"cell": {"a": 3.882, "c": 11.663}, "sites": [["Ti", "2g", 0, 0, 0.3292], ["Fe", "1a", 0, 0, 0], ["Pd", "1c", 0.5, 0.5, 0], ["Pd", "2e", 0, 0.5, 0.5], ["Pd", "2h", 0.5, 0.5, 0.334], ["Pd", "4i", 0, 0.5, 0.1678]], "relaxed_in": "r²SCAN", "before_relaxation": {"source": "a calculated one from the Alexandria database", "space_group": "P4/mmm", "cell": {"a": 3.918, "c": 11.741}, "sites": [["Ti", "2g", 0, 0, 0.3295], ["Fe", "1a", 0, 0, 0], ["Pd", "1c", 0.5, 0.5, 0], ["Pd", "2e", 0, 0.5, 0.5], ["Pd", "2h", 0.5, 0.5, 0.3339], ["Pd", "4i", 0, 0.5, 0.167]]}}, "values": {"formation_energy_eV_per_atom": -0.5, "energy_above_hull_meV_per_atom": 0, "cohesive_energy_eV_per_atom": 4.75, "band_gap_eV": 0.0, "states_at_fermi_level_per_eV_per_atom": 0.26, "unenhanced_sommerfeld_coefficient_mJ_per_K2_per_mol_of_atoms": 0.6, "density_g_per_cm3": 10.48, "volume_Å3_per_atom": 14.65, "magnetic_order": "antiferromagnetic", "kind_of_order_is_decided_in_this_method": true, "net_moment_μB_per_formula_unit": 0.0, "dimensions_of_bonding": 3, "is_polar": false, "nearest_neighbours_Å": {"Ti–Pd": 2.7, "Pd–Pd": 2.74, "Fe–Pd": 2.75}, "neighbours": {"Ti": "12 Pd (4 at 2.70, 4 at 2.75 and 4 at 2.78 Å) [cuboctahedron]", "Fe": "12 Pd (4 at 2.75 and 8 at 2.76 Å) [cuboctahedron]", "Pd1": "4 Fe at 2.75 Å and 8 Pd at 2.76 Å [cuboctahedron]", "Pd2": "8 Pd (4 at 2.74 and 4 at 2.75 Å) and 4 Ti at 2.78 Å [cuboctahedron]", "Pd3": "8 Pd at 2.74 Å and 4 Ti at 2.75 Å [cuboctahedron]", "Pd4": "2 Ti at 2.70 Å, 8 Pd (2 at 2.74, 4 at 2.75 and 2 at 2.76 Å) and 2 Fe at 2.76 Å [cuboctahedron]"}, "shortest_distances_of_other_pairs_Å": {"Ti–Fe": 3.84, "Ti–Ti": 3.88, "Fe–Fe": 3.88}, "lowest_mixture_of_other_formulas": [{"formula": "Ti3FePd12", "space_group": "P4/mmm", "share_of_atoms": 0.667, "formation_energy_eV_per_atom": -0.543, "structure_is_from": "Alexandria"}, {"formula": "TiFePd6", "space_group": "P4/mmm", "share_of_atoms": 0.333, "formation_energy_eV_per_atom": -0.413, "structure_is_from": "Alexandria"}], "energy_above_that_mixture_meV_per_atom": -1}, "notes_on_the_results": {"notes": ["The relaxed crystal is itself among the listed phases, one from Alexandria."]}, "run_times": {"relaxation_and_ground_state": ["The learned potential PET-OMat, first guess at the structure, which DFT may not use (12 atoms): 12 s on 4 vCPUs (AMD EPYC).", "r²SCAN single point, 3 runs (12 atoms): from 14 s (256 k-points, light settings) to 24 s (256 k-points, spin-polarised, light settings) on 4 vCPUs (AMD EPYC), summing to 55 s.", "r²SCAN single point, 7 runs (spin-polarised): from 13 s (24 atoms, 128 k-points, light settings) to 54 s (24 atoms, 320 k-points) on 16 vCPUs (AMD EPYC), summing to 2.7 min.", "r²SCAN relaxation, 3 runs (spin-polarised): from 16 s (12 atoms, 200 k-points, 5 steps) to 64 s (24 atoms, 320 k-points, 4 steps) on 16 vCPUs (AMD EPYC), summing to 1.9 min.", "r²SCAN single point with band energies (24 atoms, 320 k-points, bands at 113 k-points, spin-polarised): 1.7 min on 16 vCPUs (AMD EPYC).", "Together these used 1.8 vCPU-hours."]}}